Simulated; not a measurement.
{"material": "amorphous Mg₀.₆Ga₀.₄O₁.₂ on monolayer WSe₂", "family": "amorphous insulators on monolayer channels", "design": {"channel": "WSe2", "host": "Mg", "guest": "Ga", "share": 0.4, "nitrogen": 0}, "what": "one cell of amorphous Mg₀.₆Ga₀.₄O₁.₂", "formula": "Ga24Mg36O72", "method": "Quenched from the melt with the learned potential PET-MAD, which also gave the vibrations, and relaxed with its cell in r²SCAN (our DFT code). The gap with vibrations is from one snapshot, so its difference from the gap at rest is noisy. A gap is at Γ. It passes over one filled level for every 20 anions, and up to as many empty ones that are spread over fewer than ten atoms. The optical permittivity is from r²SCAN in VASP.", "check_against_measurements": {"summary": "This method failed its check, against 20 barriers for holes by photoemission on MoS₂ and WS₂ of one or more layers. A change of insulator was 1.31 eV off (root mean square), where 0.5 was allowed and predicting no change gives 1.28. The values were 1.0 eV off, and the worst, one each of TiO₂ and ZnO, 2.5 eV. Three changes of channel on silica were 0.95 eV off, against 0.57. Six conduction edges by internal photoemission were from 0.4 eV too low to 1.4 eV too high. These figures are from before hydrogen was tethered to the anions in the melt. The channel's gap, which the barrier for electrons subtracts, is unchecked, as are the density, the permittivity and the bonds.", "properties": {}}, "caveats": ["By our own rule, a cell is partly crystallised if its cations' strongest Bragg peak is over half a perfect crystal's. Glassy ones have 0.15 to 0.4 of it, and some lie between.", "The hybrid's gaps of these glasses can miss those of real films by about 2 eV either way. Silica's is 9.9 eV against a measured 8.9 (Afanas'ev and Stesmans, 2000)."], "quench_ps": 14.4, "partly_crystallised": false, "density_g_cm3": 3.864, "optical_permittivity_zz": 3.079, "gap_ev": {"r2scan": 2.953, "hse06": 4.026, "dielectric_dependent_pbe0": 5.481, "dielectric_dependent_pbe0_with_vibrations": 5.223}, "cations": {"Ga": {"anions_around": 4.125, "median_bond_angstrom": 1.856}, "Mg": {"anions_around": 4.722, "median_bond_angstrom": 2.03}}, "largest_force_left_ev_angstrom": 0.039, "structure_from_learned_potential": {"lattice_angstrom": [[11.679, 0.0, 0.0], [0.0, 11.679, 0.0], [0.0, 0.0, 11.679]], "sites_fractional": [["O", 0.5727, 0.2412, 0.6819], ["Ga", 0.5184, 0.0766, 0.3496], ["Ga", 0.2143, 0.3205, 0.43], ["Mg", 0.8289, 0.83, 0.123], ["O", 0.1911, 0.5885, 0.6551], ["O", 0.4016, 0.427, 0.6695], ["O", 0.8018, 0.7677, 0.7203], ["O", 0.0093, 0.9136, 0.9684], ["Ga", 0.8658, 0.7031, 0.4569], ["O", 0.5781, 0.4215, 0.4637], ["Mg", 0.5925, 0.571, 0.5582], ["O", 0.9099, 0.5222, 0.1115], ["O", 0.2433, 0.2975, 0.1116], ["Mg", 0.3264, 0.7755, 0.8313], ["O", 0.6051, 0.9219, 0.5912], ["O", 0.7514, 0.2654, 0.3075], ["Mg", 0.9177, 0.8694, 0.6477], ["Mg", 0.0359, 0.7402, 0.9787], ["Ga", 0.1363, 0.5296, 0.7879], ["O", 0.074, 0.5859, 0.9192], ["O", 0.9591, 0.2735, 0.2063], ["O", 0.7511, 0.9353, 0.0081], ["Mg", 0.6344, 0.2571, 0.1838], ["O", 0.6099, 0.1287, 0.9195], ["O", 0.9271, 0.7283, 0.309], ["Ga", 0.1661, 0.7491, 0.6227], ["O", 0.0547, 0.7984, 0.7198], ["O", 0.8721, 0.7302, 0.9979], ["Ga", 0.6817, 0.6328, 0.2987], ["Mg", 0.596, 0.961, 0.9347], ["Ga", 0.0942, 0.9043, 0.8368], ["Mg", 0.7729, 0.6074, 0.0372], ["O", 0.7147, 0.717, 0.1727], ["Mg", 0.5255, 0.6866, 0.8981], ["Mg", 0.6465, 0.0111, 0.1581], ["O", 0.9723, 0.0038, 0.733], ["Ga", 0.388, 0.8976, 0.0399], ["Mg", 0.4117, 0.47, 0.828], ["O", 0.3097, 0.7929, 0.6622], ["Ga", 0.5283, 0.233, 0.8401], ["O", 0.7604, 0.4962, 0.3057], ["O", 0.6389, 0.9759, 0.3269], ["Mg", 0.0959, 0.0783, 0.3939], ["Ga", 0.7091, 0.3367, 0.6675], ["Mg", 0.8517, 0.571, 0.7115], ["O", 0.7617, 0.2941, 0.8073], ["O", 0.3068, 0.4098, 0.3315], ["Mg", 0.0584, 0.1973, 0.9266], ["O", 0.3756, 0.1967, 0.8152], ["Ga", 0.8641, 0.1517, 0.2481], ["O", 0.1194, 0.9272, 0.3171], ["O", 0.4092, 0.7379, 0.0204], ["O", 0.3581, 0.0669, 0.3739], ["Mg", 0.7914, 0.8199, 0.8884], ["O", 0.2703, 0.9046, 0.1392], ["Ga", 0.3219, 0.0973, 0.5239], ["Mg", 0.8456, 0.1686, 0.5075], ["Ga", 0.202, 0.4127, 0.0088], ["Mg", 0.8363, 0.3887, 0.1862], ["Mg", 0.4401, 0.8553, 0.578], ["O", 0.8999, 0.151, 0.9154], ["Mg", 0.5501, 0.7288, 0.1225], ["O", 0.6883, 0.495, 0.6902], ["O", 0.9166, 0.9595, 0.1841], ["O", 0.9987, 0.4587, 0.7364], ["O", 0.5077, 0.3783, 0.2023], ["O", 0.9633, 0.1986, 0.6219], ["O", 0.5379, 0.7109, 0.6306], ["O", 0.0866, 0.1105, 0.0762], ["Ga", 0.0892, 0.0984, 0.6782], ["Mg", 0.1263, 0.7532, 0.3209], ["O", 0.9144, 0.5948, 0.5522], ["O", 0.423, 0.5851, 0.4764], ["Mg", 0.856, 0.1383, 0.7551], ["O", 0.5303, 0.3809, 0.903], ["Ga", 0.9885, 0.6179, 0.2074], ["O", 0.4082, 0.0274, 0.6385], ["O", 0.1306, 0.2425, 0.7504], ["O", 0.2809, 0.6796, 0.2738], ["O", 0.2486, 0.4285, 0.8558], ["O", 0.7004, 0.6972, 0.4422], ["O", 0.5213, 0.6316, 0.2688], ["O", 0.0848, 0.5438, 0.3129], ["O", 0.1161, 0.7221, 0.4805], ["O", 0.0527, 0.3577, 0.9855], ["Mg", 0.5623, 0.4427, 0.0615], ["O", 0.7547, 0.0952, 0.627], ["Mg", 0.0735, 0.5571, 0.5016], ["O", 0.1666, 0.0646, 0.5437], ["Mg", 0.0958, 0.9457, 0.1271], ["Ga", 0.2302, 0.5264, 0.2523], ["Mg", 0.9416, 0.915, 0.3414], ["O", 0.793, 0.3277, 0.5357], ["O", 0.4092, 0.9377, 0.8842], ["O", 0.7599, 0.1347, 0.1293], ["Ga", 0.1081, 0.2316, 0.1723], ["O", 0.246, 0.5354, 0.0963], ["O", 0.5431, 0.1627, 0.4793], ["O", 0.4035, 0.8447, 0.4108], ["O", 0.8287, 0.5298, 0.8864], ["O", 0.1078, 0.3904, 0.5208], ["Mg", 0.8956, 0.0291, 0.0271], ["Ga", 0.9598, 0.4816, 0.9541], ["Ga", 0.3453, 0.0452, 0.788], ["O", 0.6202, 0.8171, 0.8486], ["Mg", 0.6925, 0.4401, 0.8702], ["O", 0.7148, 0.3611, 0.0617], ["Ga", 0.4072, 0.6971, 0.3706], ["Ga", 0.6012, 0.0878, 0.6057], ["Ga", 0.648, 0.7992, 0.6939], ["O", 0.403, 0.6294, 0.8097], ["O", 0.0865, 0.7285, 0.1441], ["O", 0.3144, 0.256, 0.5401], ["Mg", 0.3689, 0.6031, 0.6416], ["Ga", 0.0345, 0.3335, 0.651], ["Mg", 0.4757, 0.3185, 0.56], ["O", 0.5359, 0.9075, 0.0909], ["Mg", 0.381, 0.2668, 0.2067], ["O", 0.6084, 0.5909, 0.0026], ["Mg", 0.2859, 0.3083, 0.7206], ["Mg", 0.2506, 0.7116, 0.0825], ["Mg", 0.2958, 0.9282, 0.3054], ["O", 0.9246, 0.0881, 0.3817], ["Ga", 0.7195, 0.3808, 0.4087], ["Mg", 0.6903, 0.8772, 0.4496], ["O", 0.1894, 0.0245, 0.7916], ["O", 0.5112, 0.1445, 0.2073], ["Mg", 0.4714, 0.4729, 0.3406], ["Mg", 0.7544, 0.2168, 0.9677], ["O", 0.8616, 0.8622, 0.4856], ["O", 0.1655, 0.2127, 0.3245], ["O", 0.1919, 0.7947, 0.9211]]}, "structure_after_r2scan": {"lattice_angstrom": [[11.877, 0.27, 0.032], [0.27, 11.799, 0.104], [0.032, 0.104, 11.355]], "sites_fractional": [["O", 0.575, 0.2411, 0.6836], ["Ga", 0.5161, 0.0766, 0.3468], ["Ga", 0.2141, 0.3216, 0.431], ["Mg", 0.8304, 0.8255, 0.1394], ["O", 0.1812, 0.5894, 0.6487], ["O", 0.3929, 0.4205, 0.6668], ["O", 0.8051, 0.782, 0.7227], ["O", 0.0123, 0.9127, 0.971], ["Ga", 0.8634, 0.7074, 0.4546], ["O", 0.5759, 0.4216, 0.4739], ["Mg", 0.5847, 0.5771, 0.5688], ["O", 0.9134, 0.5187, 0.1193], ["O", 0.2464, 0.2994, 0.1166], ["Mg", 0.3278, 0.7679, 0.8275], ["O", 0.6082, 0.9344, 0.595], ["O", 0.7578, 0.2623, 0.3202], ["Mg", 0.9161, 0.88, 0.6485], ["Mg", 0.0386, 0.74, 0.9779], ["Ga", 0.1306, 0.5279, 0.7851], ["O", 0.0715, 0.584, 0.9211], ["O", 0.9564, 0.2602, 0.1979], ["O", 0.7475, 0.931, 0.0127], ["Mg", 0.6402, 0.2563, 0.1944], ["O", 0.6125, 0.1214, 0.9194], ["O", 0.9146, 0.7323, 0.2971], ["Ga", 0.1604, 0.7512, 0.6165], ["O", 0.0533, 0.8026, 0.7191], ["O", 0.8785, 0.7283, 0.008], ["Ga", 0.6792, 0.6353, 0.3], ["Mg", 0.5914, 0.956, 0.9326], ["Ga", 0.096, 0.9056, 0.8347], ["Mg", 0.7761, 0.6082, 0.0411], ["O", 0.7101, 0.7164, 0.1678], ["Mg", 0.5326, 0.6742, 0.8781], ["Mg", 0.6411, 0.0146, 0.15], ["O", 0.9763, 0.0094, 0.7321], ["Ga", 0.3883, 0.8916, 0.0358], ["Mg", 0.4075, 0.4621, 0.8287], ["O", 0.3046, 0.7811, 0.6529], ["Ga", 0.5248, 0.2286, 0.8451], ["O", 0.7531, 0.4953, 0.3046], ["O", 0.636, 0.9752, 0.3231], ["Mg", 0.0935, 0.083, 0.3918], ["Ga", 0.6991, 0.3439, 0.6724], ["Mg", 0.8494, 0.5597, 0.7103], ["O", 0.7603, 0.2958, 0.811], ["O", 0.3108, 0.4096, 0.3379], ["Mg", 0.057, 0.1962, 0.9288], ["O", 0.3765, 0.1922, 0.8158], ["Ga", 0.8705, 0.1356, 0.2389], ["O", 0.1224, 0.9314, 0.3133], ["O", 0.4132, 0.734, 0.0113], ["O", 0.3584, 0.0714, 0.3659], ["Mg", 0.7894, 0.8137, 0.8952], ["O", 0.2705, 0.8959, 0.1361], ["Ga", 0.3175, 0.0952, 0.5207], ["Mg", 0.8481, 0.1844, 0.497], ["Ga", 0.2017, 0.4122, 0.0096], ["Mg", 0.8383, 0.3839, 0.1905], ["Mg", 0.4362, 0.8543, 0.58], ["O", 0.9014, 0.1507, 0.9189], ["Mg", 0.5522, 0.7286, 0.1128], ["O", 0.6807, 0.5008, 0.7004], ["O", 0.9145, 0.968, 0.1859], ["O", 0.9975, 0.4577, 0.7399], ["O", 0.511, 0.3796, 0.2109], ["O", 0.966, 0.2053, 0.6168], ["O", 0.5456, 0.7244, 0.6385], ["O", 0.1064, 0.112, 0.0752], ["Ga", 0.0897, 0.1009, 0.6775], ["Mg", 0.1384, 0.7588, 0.3132], ["O", 0.912, 0.5949, 0.5503], ["O", 0.4276, 0.5921, 0.4817], ["Mg", 0.8599, 0.1461, 0.752], ["O", 0.5271, 0.3741, 0.9096], ["Ga", 0.9912, 0.6196, 0.2068], ["O", 0.3956, 0.0166, 0.636], ["O", 0.1297, 0.2406, 0.753], ["O", 0.2845, 0.6729, 0.2748], ["O", 0.2454, 0.4266, 0.8523], ["O", 0.7011, 0.7042, 0.4416], ["O", 0.5226, 0.6328, 0.2672], ["O", 0.088, 0.5419, 0.3141], ["O", 0.101, 0.7283, 0.4735], ["O", 0.057, 0.3565, 0.9904], ["Mg", 0.5635, 0.4438, 0.0673], ["O", 0.7656, 0.1006, 0.6191], ["Mg", 0.0704, 0.5604, 0.4996], ["O", 0.1667, 0.0634, 0.5412], ["Mg", 0.1011, 0.9511, 0.1216], ["Ga", 0.2324, 0.5254, 0.2531], ["Mg", 0.9493, 0.9173, 0.3473], ["O", 0.7926, 0.3398, 0.5447], ["O", 0.4101, 0.9329, 0.8781], ["O", 0.7542, 0.1339, 0.1309], ["Ga", 0.1108, 0.234, 0.1703], ["O", 0.2503, 0.5329, 0.0927], ["O", 0.5395, 0.1635, 0.477], ["O", 0.3997, 0.8463, 0.4072], ["O", 0.8303, 0.5289, 0.8896], ["O", 0.1105, 0.395, 0.5245], ["Mg", 0.8862, 0.0186, 0.018], ["Ga", 0.9621, 0.482, 0.9584], ["Ga", 0.3411, 0.0448, 0.7874], ["O", 0.6228, 0.8094, 0.8568], ["Mg", 0.6955, 0.4415, 0.8841], ["O", 0.7161, 0.361, 0.0651], ["Ga", 0.4093, 0.7007, 0.3674], ["Ga", 0.6164, 0.0955, 0.6012], ["Ga", 0.6536, 0.8097, 0.696], ["O", 0.4036, 0.6196, 0.8026], ["O", 0.0916, 0.7242, 0.1455], ["O", 0.3121, 0.2508, 0.5428], ["Mg", 0.3518, 0.5918, 0.6375], ["Ga", 0.034, 0.3344, 0.6515], ["Mg", 0.4713, 0.3129, 0.5593], ["O", 0.5303, 0.9075, 0.0925], ["Mg", 0.3877, 0.2731, 0.206], ["O", 0.6155, 0.583, 0.995], ["Mg", 0.2817, 0.305, 0.7207], ["Mg", 0.2549, 0.708, 0.0764], ["Mg", 0.2964, 0.9363, 0.3008], ["O", 0.9288, 0.0857, 0.3847], ["Ga", 0.7153, 0.3839, 0.4123], ["Mg", 0.6914, 0.881, 0.4499], ["O", 0.1887, 0.0241, 0.7957], ["O", 0.5153, 0.1502, 0.2022], ["Mg", 0.4715, 0.4763, 0.3465], ["Mg", 0.7526, 0.2159, 0.97], ["O", 0.8595, 0.8634, 0.4842], ["O", 0.1587, 0.219, 0.3291], ["O", 0.193, 0.7882, 0.9179]]}, "run_times": ["r²SCAN and HSE06 on the channel in our DFT code, 2 runs (3 to 12 atoms): 24 to 45 s each on 16 vCPUs (AMD EPYC, Intel Xeon).", "melt, quench and vibrations of the glass with PET-MAD, 6 runs (132 atoms): 2,598 to 3,046 s each on 4 vCPUs (AMD EPYC).", "r²SCAN relaxation of the glass in our DFT code, 6 runs (132 atoms): 172 to 951 s each on 16 vCPUs (AMD EPYC, Intel Xeon).", "levels of the glass in our DFT code, once with HSE06 and twice with dielectric-dependent PBE0, 6 runs (132 atoms): 370 to 1,791 s each on 16 vCPUs (AMD EPYC, Intel Xeon).", "melt and quench of the film with PET-MAD, 16 runs (166 atoms): 1,949 to 3,165 s each on 4 vCPUs (AMD EPYC).", "relaxation of the sheet on the film with PET-MAD and D3, 16 runs (202 atoms): 520 to 749 s each on 4 vCPUs (AMD EPYC).", "r²SCAN+rVV10 relaxation of the stack in our DFT code, 16 runs (202 atoms): 81 to 193 s each on 16 vCPUs (AMD EPYC, Intel Xeon)."]}